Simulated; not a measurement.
{"formula": "NpS2Cl2", "space_group": "C2/m", "property": "magnetic ground state among collinear orders", "method": {"name": "r²SCAN+rVV10", "program": "dft", "known_error": "On compounds of Ce, Yb and the actinides in our tests, it told rightly whether a magnet has a net moment or is an antiferromagnet in 29 of 41, and gave moments to 30 of 43 that have no magnetic order."}, "notes": ["The moments are spins alone, and a site's is that within a sphere whose radius is about 0.4 of its atom's shortest bond.", "The values with spin–orbit coupling rest on a further run, with no atom moved and the spins started along c. All the others leave it out. A small change in an actinide's spin doesn't show that the coupling matters little.", "A partly filled 5f shell has several states in r²SCAN, and a calculation can end in one that is up to 0.1 eV per atom above the lowest, with another gap and another ranking of the magnetic orders.", "The moments on neptunium are the spins alone, without the orbital moment, which opposes the spin and is usually as large or larger. The real moments on neptunium, and their order, may be quite different, or they may vanish.", "r²SCAN puts the filled 5f levels of neptunium too high and the empty ones too low, so the real gap may be much wider than r²SCAN's, as it was by 1.5 to 2 eV in our tests of three dioxides."], "caution": "Some of these results are doubtful; see the notes after them.", "values": {"magnetic_order": "antiferromagnetic", "kind_of_order_is_decided_in_this_method": true, "net_moment_μB_per_formula_unit": 0.0, "site_moments_μB": {"Np": [3.01, -3.01]}, "with_spin_orbit": {"sizes_of_spin_moments_μB": {"Np": 2.84}}, "without_it_on_the_same_k_points": {"sizes_of_spin_moments_μB": {"Np": 3.01}}, "list_of_orders": [{"order": "the ground state's order (spins opposed in all of the Np–Np pairs at 3.75 Å, half at 4.29 Å, 1/4 at 6.68 Å and all at 7.35 Å)", "energy_meV_per_magnetic_atom": -12.2}, {"order": "spins opposed in all of the Np–Np pairs at 3.75 Å, half at 4.29 Å, 3/4 at 6.68 Å and none at 7.35 Å", "energy_meV_per_magnetic_atom": -12.1}, {"order": "spins opposed in all of the Np–Np pairs at 3.75 Å, all at 4.29 Å, half at 6.68 Å and all at 7.35 Å", "energy_meV_per_magnetic_atom": -10.7}, {"order": "spins opposed in all of the Np–Np pairs at 3.75 Å, none at 4.29 Å, all at 6.68 Å and all at 7.35 Å", "energy_meV_per_magnetic_atom": -10.3}, {"order": "parallel spins", "energy_meV_per_magnetic_atom": 0}]}, "structure": {"cell": {"a": 6.743, "b": 12.81, "c": 6.656, "beta": 113.45}, "sites": [["Np", "4g", 0, 0.1473, 0], ["S", "4i", 0.1297, 0, 0.3303], ["S", "4i", 0.3264, 0, 0.1623], ["Cl", "8j", 0.2351, 0.2002, 0.7565]], "relaxed_in": "r²SCAN+rVV10", "starting_structure": "a calculated one from the Alexandria database"}, "ground_state": {"method": "r²SCAN+rVV10", "program": "dft", "energy_above_hull_meV_per_atom": 58}, "notes_on_the_results": {"notes": ["By their coarse meshes of k-points, the list's energies can be several meV off.", "Spins are opposed in all of the Np–Np pairs at 3.77 Å and in half at 4.28 Å. The spins form (110) layers 1.6 to 3.9 Å apart, two up and two down.", "This is the lowest state found from 18 collinear starts. The list's distances and energies, per Np, are from rougher runs with fewer k-points, on the structure to which parallel spins first relaxed. With the two compared states relaxed and with the full k-points, this state lies 11.5 meV per Np below parallel spins. The list leaves out further states, from −10.3 up.", "Parallel spins gain 6.1 meV per Np by a distortion that changes the crystal's symmetry, to which an opposed order led, and the comparison allows for that. Much of that gain may come from another filling of the f orbitals, and not from the atoms' moves.", "In its magnetic order, a distortion strains the crystal by up to 0.2% and shifts atoms by up to 0.04 Å, which is averaged out in the structure that is given."]}}